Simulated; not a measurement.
{"formula": "Cs4La3ErS8", "space_group": "R-3m", "property": "effective masses", "method": {"name": "r²SCAN+rVV10 without spin–orbit coupling or phonons, as the bare bands' conductivity masses, averaged over each edge's carriers at 300 K", "program": "Our DFT code and BoltzTraP2 26.3.1", "known_error": "We have no test with 4f electrons in the core, and in our tests against HSE06 with spin–orbit coupling, r²SCAN's mean masses were 8% off for the electrons of 12 semiconductors and 13% off for the holes of nine, which were mostly too light."}, "notes": ["A carrier's mass is the harmonic mean over directions.", "The distance to the next band is the least at one k-point, among the states within 0.1 eV of the edge.", "Real 4f levels, which are left out, can lie within the gap, and then take the place of a band edge.", "Spin–orbit coupling splits a degenerate valence top, and can make the holes' density-of-states mass lighter.", "The calculated cell is nearly 4 copies of a smaller one. That folds the bands, so the next band can be the same one, brought from another wavevector.", "The remaining notes are on the crystal's structure and ground state.", "Er is calculated as trivalent, with its 4f electrons held in the core, so their moment and levels are left out. Its PAW file is pslibrary's, regenerated with an added f projector that was set by agreement with VASP.", "The gap in r²SCAN+rVV10 is usually too narrow, but the 4f levels that are left out, above all Pr's and Tb's, can really lie inside a wide gap, and make the real one narrower still."], "structure": {"cell": {"a": 8.47, "c": 24.106}, "sites": [["Cs", "3a", 0, 0, 0], ["Cs", "9e", 0.5, 0, 0], ["La", "9d", 0.5, 0, 0.5], ["Er", "3b", 0, 0, 0.5], ["S", "6c", 0, 0, 0.2304], ["S", "18h", 0.1597, 0.8403, 0.5619]], "relaxed_in": "r²SCAN+rVV10", "starting_structure": "a calculated one from the Alexandria database"}, "values": {"electron_mass_mₑ": 0.62, "electron_masses_by_direction_mₑ": {"in the ab plane": 0.6, "along c": 0.67}, "electron_density_of_states_mass_mₑ": 0.85, "effective_density_of_conduction_states_at_300_K_per_cm3": 2e+19, "distance_to_the_next_conduction_band_eV": 0.02, "hole_mass_mₑ": 1.5, "hole_masses_by_direction_mₑ": {"in the ab plane": 1.2, "along c": 2.9}, "hole_density_of_states_mass_mₑ": 3.2, "effective_density_of_valence_states_at_300_K_per_cm3": 1.4e+20, "distance_to_the_next_valence_band_eV": 0.0}, "ground_state": {"method": "r²SCAN+rVV10", "program": "our DFT code", "energy_above_hull_meV_per_atom": 13, "magnetic_order_without_4f_moments": "none"}, "notes_on_the_results": {"notes": ["Two bands meet at the valence top, to within 5 meV."]}, "run_times": {"this_property": ["Our DFT code, r²SCAN+rVV10 single point with band energies, 6 runs (16 atoms, 25 k-points): from 13 s (bands at 17 k-points) to 59 s (bands at 320 k-points) on 16 vCPUs (Intel Xeon), summing to 3.4 min.", "BoltzTraP2, band interpolation and Boltzmann transport (16 atoms, 12 bands, 440 irreducible k-points): 10 s on 4 vCPUs (AMD EPYC).", "Together these used 55 vCPU-minutes."]}}